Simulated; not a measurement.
{"formula": "Sc2ZrS3", "space_group": "P6_3/mmc", "property": "electric field gradients and quadrupole couplings", "method": {"name": "r²SCAN", "program": "dft", "known_error": "In our tests on 74 crystals, 83 quadrupole couplings of various elements lay typically 10% from the measured ones, and within 25% four times in five, though small ones can be far off."}, "notes": ["The gradients are for atoms at rest. Vzz is the tensor's principal value of largest size. A coupling is the size of eQVzz/h, for the isotope's tabulated quadrupole moment Q (Stone, IAEA, INDC(NDS)-0833, 2021). A site's number counts its element's sites in the structure's order."], "caution": "Some of these results are doubtful; see the notes after them.", "values": {"sites": {"Sc": {"Vzz_1e21_V_per_m2": -0.15, "asymmetry": 0.0, "Vzz_axis": "along c", "isotope": "45Sc", "quadrupole_coupling_size_MHz": 0.819, "highest_NQR_line_MHz": 0.175}, "Zr": {"Vzz_1e21_V_per_m2": 2.5, "asymmetry": 0.0, "isotope": "91Zr", "quadrupole_coupling_size_MHz": 10.7, "highest_NQR_line_MHz": 3.2}, "S1": {"Vzz_1e21_V_per_m2": 0.58, "asymmetry": 0.0, "isotope": "33S", "quadrupole_coupling_size_MHz": 0.973, "highest_NQR_line_MHz": 0.486}, "S2": {"Vzz_1e21_V_per_m2": -0.31, "asymmetry": 0.0, "isotope": "33S", "quadrupole_coupling_size_MHz": 0.517, "highest_NQR_line_MHz": 0.258}}}, "structure": {"cell": {"a": 3.6, "c": 18.961}, "sites": [["Sc", "4f", "1/3", "2/3", 0.0771], ["Zr", "2b", 0, 0, 0.25], ["S", "2a", 0, 0, 0], ["S", "4f", "1/3", "2/3", 0.6635]], "relaxed_in": "r²SCAN", "starting_structure": "a calculated one from the Alexandria database"}, "ground_state": {"method": "r²SCAN", "program": "dft", "energy_above_hull_meV_per_atom": 90, "magnetic_order": "none"}, "notes_on_the_results": {"notes": ["At Sc, a coarser mesh of k-points changes the gradient by 10%.", "At Zr, S1 and S2, a coarser mesh of k-points may change the gradient by up to a quarter, or by 0.04 × 10²¹ V/m² where it is small."]}, "run_times": {"this_property": ["r²SCAN single point with electric field gradients (12 atoms, 1,200 k-points): 9 s on 16 vCPUs (AMD EPYC).", "r²SCAN single point with electric field gradients (12 atoms, 588 k-points): 14 s on 4 vCPUs (AMD EPYC).", "Together these used 3.3 vCPU-minutes."]}}